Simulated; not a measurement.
{"formula": "KC2O2N5", "space_group": "P-1", "property": "relaxed structure and formation energy", "method": {"name": "r²SCAN", "program": "dft", "known_error": "On compounds other than oxides and halides in our tests, it missed measured formation enthalpies by 0.06 eV per atom and volumes by 1.6% on average. Its competing phases and elements may have used one too. Put on one zero, their energies agreed within 0.13 meV per atom in nine of ten, but about one magnetic run in fifty ended in another state."}, "notes": ["A learned potential took the relaxation's first steps, and DFT finished it. No distortion of lower symmetry was looked for, except any that an order of spins or orbitals brings, so the crystal may be unstable against one.", "The hull is built from a list of measured and predicted phases of these elements, in the same method. Most of those were relaxed by a learned potential and then loosely by DFT, which in a few left the potential's cell as it was.", "A label such as K1 counts that element's sites, in the structure's order.", "The formation energy is relative to bcc K, graphite, O₂ molecules and N₂ molecules.", "Our list of phases has no other structure of this formula, so none was compared.", "The gap in r²SCAN is typically 20 to 30% too narrow, by our tests."], "values": {"formation_energy_eV_per_atom": -0.024, "energy_above_hull_meV_per_atom": 669, "cohesive_energy_eV_per_atom": 4.59, "band_gap_eV": 2.57, "gap_is_direct": false, "least_direct_gap_eV": 2.63, "density_g_per_cm3": 2.11, "volume_Å3_per_atom": 13.01, "magnetic_order": "none", "dimensions_of_bonding": 3, "is_polar": false, "nearest_neighbours_Å": {"O–N": 1.22, "C–N": 1.32, "N–N": 1.32, "K–O": 2.69}, "neighbours": {"K1": "4 O (2 at 2.69, 1 at 2.94 and 1 at 3.49 Å) and 4 N at 2.81 to 2.89 Å [3 more N at 3.27 to 3.45 Å]", "K2": "5 O (4 at 2.76 to 2.85 and 1 at 3.22 Å) and 7 N at 2.94 to 3.67 Å [2 more N at 3.79 to 3.86 Å]", "C1 and C2": "2 N at 1.33 to 1.36 Å and 1 C at 1.43 to 1.44 Å", "C3 and C4": "1 N at 1.32 to 1.33 Å and 2 C at 1.43 to 1.44 Å", "O1": "1 N at 1.29 Å and 3 K (1 at 2.69, 1 at 2.78 and 1 at 2.85 Å)", "O2": "2 N at 1.35 and 1.44 Å (108° apart) and 1 K at 2.94 Å", "O3": "1 N at 1.28 Å and 2 K at 2.69 and 2.76 Å", "O4": "1 N at 1.22 Å and 3 K (1 at 2.77, 1 at 3.22 and 1 at 3.49 Å)", "N1 and N4": "1 N at 1.33 Å, 1 C at 1.33 Å (N–N–C 106°) and 1 K at 2.81 to 2.82 Å", "N2 and N8": "1 O at 1.28 to 1.29 Å, 1 N at 1.34 Å and 1 C at 1.36 Å", "N3": "2 N at 1.32 and 1.33 Å (112° apart) and 1 K at 2.86 Å", "N5": "2 N at 1.32 and 1.33 Å (111° apart) and 3 K (1 at 2.94, 1 at 3.60 and 1 at 3.68 Å)", "N6": "2 N at 1.32 and 1.34 Å (107° apart) and 2 K at 3.14 and 3.15 Å", "N7": "2 N at 1.32 and 1.34 Å (107° apart)", "N9": "1 C at 1.32 Å, 1 O at 1.35 Å (C–N–O 108°) and 1 K at 2.89 Å", "N10": "2 O at 1.22 and 1.44 Å and 1 C at 1.33 Å"}, "shortest_distances_of_other_pairs_Å": {"K–C": 3.75}, "lowest_mixture_of_other_formulas": [{"formula": "N2", "space_group": "Pa-3", "share_of_atoms": 0.5, "formation_energy_eV_per_atom": -0.016, "structure_is_from": "the Materials Project"}, {"formula": "K2C2O5", "space_group": "P2_1", "share_of_atoms": 0.225, "formation_energy_eV_per_atom": -1.768, "structure_is_from": "our own calculations"}, {"formula": "K2CO3", "space_group": "P2_1/c", "share_of_atoms": 0.15, "formation_energy_eV_per_atom": -1.914, "structure_is_from": "the Materials Project"}, {"formula": "C", "share_of_atoms": 0.125}], "energy_above_that_mixture_meV_per_atom": 669}, "measured": ["Measured at 100 K: a = 7.141 Å, b = 7.206 Å, c = 11.498 Å, α = 89.66°, β = 73.51° and γ = 64.81° (Fischer et al., New J. Chem., 2015; COD 7054480). The relaxed volume is 2.3% larger. In the measured cell, the relaxed fractional coordinates put every atom within 0.10 Å of its measured place.", "Measured: volume 12.72 Å³/atom (100 K, diffraction)."], "structure": {"cell": {"a": 7.216, "b": 7.275, "c": 11.569, "alpha": 89.17, "beta": 73.1, "gamma": 64.59}, "sites": [["K", "2i", 0.0435, 0.4443, 0.1857], ["K", "2i", 0.348, 0.3284, 0.4481], ["C", "2i", 0.1064, 0.9255, 0.2928], ["C", "2i", 0.2996, 0.9335, 0.9945], ["C", "2i", 0.312, 0.804, 0.2023], ["C", "2i", 0.397, 0.7967, 0.0732], ["O", "2i", 0.0353, 0.652, 0.3791], ["O", "2i", 0.3553, 0.4517, 0.8746], ["O", "2i", 0.4448, 0.2359, 0.2005], ["O", "2i", 0.5061, 0.4008, 0.6687], ["N", "2i", 0.0056, 0.8708, 0.684], ["N", "2i", 0.0076, 0.1579, 0.6288], ["N", "2i", 0.0956, 0.1906, 0.9276], ["N", "2i", 0.12, 0.1104, 0.029], ["N", "2i", 0.1844, 0.8328, 0.5929], ["N", "2i", 0.1893, 1.0039, 0.5578], ["N", "2i", 0.2523, 0.0726, 0.8306], ["N", "2i", 0.3838, 0.909, 0.8706], ["N", "2i", 0.4073, 0.3553, 0.9697], ["N", "2i", 0.4684, 0.6554, 0.2351]], "relaxed_in": "r²SCAN", "before_relaxation": {"source": "a measured one from the Crystallography Open Database", "space_group": "P-1", "cell": {"a": 7.141, "b": 7.206, "c": 11.498, "alpha": 89.66, "beta": 73.51, "gamma": 64.81}, "sites": [["K", "2i", 0.0439, 0.447, 0.1874], ["K", "2i", 0.3442, 0.3361, 0.4502], ["C", "2i", 0.1073, 0.9297, 0.2958], ["C", "2i", 0.2982, 0.9328, 0.9948], ["C", "2i", 0.3154, 0.8046, 0.2044], ["C", "2i", 0.3999, 0.7937, 0.0739], ["O", "2i", 0.0312, 0.6544, 0.3804], ["O", "2i", 0.3494, 0.4538, 0.8718], ["O", "2i", 0.4451, 0.2434, 0.2016], ["O", "2i", 0.4969, 0.3974, 0.6652], ["N", "2i", 0.0013, 0.8642, 0.6815], ["N", "2i", 0.0104, 0.1513, 0.6273], ["N", "2i", 0.092, 0.1911, 0.9273], ["N", "2i", 0.1187, 0.1108, 0.0305], ["N", "2i", 0.1849, 0.8229, 0.5905], ["N", "2i", 0.1931, 0.9959, 0.5565], ["N", "2i", 0.2489, 0.0694, 0.8297], ["N", "2i", 0.3806, 0.9059, 0.8707], ["N", "2i", 0.4041, 0.3581, 0.9698], ["N", "2i", 0.4745, 0.6575, 0.2368]]}}, "notes_on_the_results": {"notes": ["Its formula gives only the ratio of its atoms. Judged by their distances, some form C4N10O4 groups.", "The relaxed crystal is itself among the listed phases, and the Materials Project or the COD lists a sample in its space group.", "No moments survive from a start with parallel spins.", "The band gap is indirect, from the zone-boundary point k = (0.5, 0, 0.5) to the zone-boundary point k = (0, 0, 0.5). The least direct gap lies at the zone-boundary point k = (0, 0, 0.5). Here k is in the reciprocal axes of the conventional cell."]}, "run_times": {"relaxation_and_ground_state": ["The learned potential PET-MAD, first guess at the structure, which DFT may not use (40 atoms): 71 s on 4 vCPUs (AMD EPYC).", "r²SCAN single point, 2 runs (40 atoms): 16 s (24 k-points, spin-polarised) and 17 s (75 k-points) on 16 vCPUs (AMD EPYC).", "r²SCAN relaxation (40 atoms, 24 k-points, 10 steps): 25 s on 16 vCPUs (AMD EPYC).", "r²SCAN single point with band energies, 2 runs (40 atoms, 24 k-points): 18 s (bands at 60 k-points) and 22 s (bands at 90 k-points) on 16 vCPUs (AMD EPYC).", "Together these used 31 vCPU-minutes."]}}